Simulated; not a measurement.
{"formula": "HfRuTe", "space_group": "F-43m", "property": "lattice thermal conductivity", "of": {"temperature_K": 300}, "method": {"name": "the phonons' Boltzmann equation with three-phonon, four-phonon and isotope scattering, and wave-like tunnelling between branches, on forces from r²SCAN", "program": "The DFT code, phono3py 4.13 and FourPhonon 1.3, with our own scripts for the force constants", "known_error": "In our test of r²SCAN near 300 K on 44 crystals that are bonded in three dimensions, it lay typically 13% above single crystals' measured values and 50% above polycrystals', and one in ten was off by a factor of 2."}, "notes": ["The conductivity is a mean over directions, for the perfect lattice as it is at 0 K, whether or not that survives to this temperature.", "The force constants were fitted to the forces in 78 randomly displaced supercells, with Born charges found by perturbation theory with r²SCAN.", "The strongest bonds set the cubic forces' share, which says little of a loosely held atom.", "The carriers' medians are weighted by the heat that each mode carries, and that of the free path needn't be the product of the other two. These medians follow whichever modes still carry the heat, so more scattering can raise them.", "Branches are counted from the lowest at each wavevector.", "The phonons' mesh has 4,913 wavevectors, and a listed mode's share of the heat is that of all its equivalent wavevectors together. The modes nearest Γ also stand for the longer waves that the mesh misses, so their shares, and those of the lowest frequencies, depend on the mesh.", "The grains' walls are taken to scatter every phonon.", "The crystal is taken as perfectly ordered, and any mixing of its elements on one kind of site, as in a solid solution, would usually lower the conductivity, and greatly if their masses differ widely.", "Wavevectors q are in the reciprocal axes of the conventional cell.", "The values leave out spin–orbit coupling."], "caution": "The crystal's structure or ground state is in some doubt; see the notes after the results.", "values": {"conductivity_W_per_m_K": 17, "isotopically_pure_conductivity_W_per_m_K": 18, "conductivity_in_100_nm_grains_W_per_m_K": 10, "frequency_below_which_heat_is_carried_in_100_nm_grains_cm-1": {"50%": 95, "90%": 156}, "percent_of_heat_by_the_lowest_three_branches_in_100_nm_grains": 77, "lattice_thermal_diffusivity_mm2_per_s": 8.9, "isochoric_heat_capacity_MJ_per_m3_K": 1.93, "heat_carriers": {"median_free_path_nm": 48, "median_speed_km_per_s": 2.4, "median_lifetime_ps": 17, "percent_of_heat_capacity_that_carries_half_the_heat": 4.1}, "frequency_below_which_heat_is_carried_cm-1": {"50%": 77, "90%": 149}, "percent_of_heat_by_frequency_cm-1": {"0 to 20": 8, "20 to 40": 16, "40 to 60": 13, "60 to 80": 15, "80 to 100": 15, "100 to 120": 12, "120 to 140": 7, "140 to 160": 8, "160 to 180": 3, "over 180": 3}, "percent_of_heat_by_branch": {"1": 24, "2": 29, "3": 31, "4": 7, "5": 3, "6": 3, "7 to 9": 2}, "modes_that_carry_the_most_heat": [{"branch": 3, "at": "q = (1/17, 1/17, 1/17)", "equivalent_wavevectors": 8, "frequency_cm-1": 26, "speed_km_per_s": 4.7, "lifetime_ps": 170, "percent_of_heat": 4.2}, {"branch": 2, "at": "q = (1/17, 1/17, 1/17)", "equivalent_wavevectors": 8, "frequency_cm-1": 13, "speed_km_per_s": 2.5, "lifetime_ps": 360, "percent_of_heat": 2.6}, {"branch": 1, "at": "q = (1/17, 1/17, 1/17)", "equivalent_wavevectors": 8, "frequency_cm-1": 13, "speed_km_per_s": 2.5, "lifetime_ps": 360, "percent_of_heat": 2.6}, {"branch": 3, "at": "q = (2/17, 0, 0)", "equivalent_wavevectors": 6, "frequency_cm-1": 30, "speed_km_per_s": 4.7, "lifetime_ps": 110, "percent_of_heat": 2.0}, {"branch": 3, "at": "q = (3/17, 1/17, 1/17)", "equivalent_wavevectors": 24, "frequency_cm-1": 49, "speed_km_per_s": 4.6, "lifetime_ps": 32, "percent_of_heat": 1.6}, {"branch": 3, "at": "q = (3/17, 3/17, 1/17)", "equivalent_wavevectors": 24, "frequency_cm-1": 63, "speed_km_per_s": 4.4, "lifetime_ps": 32, "percent_of_heat": 1.4}, {"branch": 1, "at": "q = (2/17, 0, 0)", "equivalent_wavevectors": 6, "frequency_cm-1": 15, "speed_km_per_s": 2.4, "lifetime_ps": 280, "percent_of_heat": 1.4}, {"branch": 2, "at": "q = (2/17, 0, 0)", "equivalent_wavevectors": 6, "frequency_cm-1": 15, "speed_km_per_s": 2.4, "lifetime_ps": 280, "percent_of_heat": 1.4}], "heat_capacity_weighted_anharmonic_linewidth_percent_of_frequency": 0.45, "cubic_forces_at_classical_thermal_displacements_percent_of_harmonic": 13, "four_phonon_percent_of_heat_carrying_phonons_scattering": 3, "tunnelling_percent_of_conductivity": 0}, "structure": {"cell": {"a": 6.261}, "sites": [["Hf", "4a", 0, 0, 0], ["Ru", "4c", 0.25, 0.25, 0.25], ["Te", "4b", 0.5, 0.5, 0.5]], "relaxed_in": "r²SCAN", "starting_structure": "a calculated one from the Alexandria database"}, "ground_state": {"method": "r²SCAN", "program": "dft", "energy_above_hull_meV_per_atom": 65, "magnetic_order": "none"}, "notes_on_the_results": {"notes": ["The conductivity would be 4% higher without four-phonon scattering, and 2% lower in the relaxation-time approximation.", "Our own correction for the longest sound waves, which phono3py's mesh samples poorly, gives 7% of the conductivity.", "By the fitted force constants, the lowest optical mode at Γ is 159 cm⁻¹, with 51% of its kinetic energy on Te and 48% on Hf; and the lowest mode of the waves that double the cell, at L, is 95 cm⁻¹, moving the atoms mostly across the wavevector, with 48% of its kinetic energy on Hf, 31% on Ru and 22% on Te. A mode can be low because its atoms are heavy, so these shares needn't show which atom is held most loosely.", "A separate calculation of its harmonic spectrum, by frozen waves, found no imaginary mode at its own wavevectors.", "The remaining notes are on the crystal's structure and ground state.", "In r²SCAN, a gap as narrow as this crystal's is often half the real one, or less."]}, "run_times": {"this_property": ["Drawing of randomly displaced supercells: 1 s on 4 vCPUs (AMD EPYC).", "r²SCAN single point, 82 runs: from 10 s (21 atoms, 48 k-points) to 95 s (30 atoms, 80 k-points) on 16 vCPUs, summing to 43 min.", "r²SCAN DFPT permittivity and Born charges with their ground state (3 atoms, 9×9×9 k-mesh, further k-points of its own for the field's response): 40 s on 4 vCPUs (Intel Xeon).", "phono3py and FourPhonon, phonon Boltzmann transport with three-phonon scattering and randomly sampled four-phonon processes, after a fit of force constants to given forces (3 atoms, 4,913 three-phonon q-points): 92 s on 16 vCPUs (Intel Xeon).", "Together these used 12 vCPU-hours."]}}